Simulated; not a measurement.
{"material": "amorphous Ti₇₉Ba₂₁ oxide", "family": "optical oxide films and glasses", "design": {"base": "Ti", "second": "Ba", "second_percent": 21, "third": null, "third_percent": 0, "fourth": null, "fourth_percent": 0}, "nominal_atomic_percent": {"Ba": 7.53, "O": 64.16, "Ti": 28.32}, "method": "One cell of this glass, which learned potentials quenched from the melt and DFT then relaxed. One cell's values scatter about the glass's. Springs kept the hot anions from pairing. So fast a quench leaves more disorder than a real glass has, and the composition may really crystallise or unmix. VASP then calculated the cells in r²SCAN+rVV10 at one k-point, without spin. A cell counts as relaxed if no force is over 0.15 eV/Å. A learned potential proposes how the ions follow a strain or a field, and directions in which it slides are pinned. That can leave one cell's modulus a fifth too high. The moduli are Voigt's averages, an upper bound. Neighbours are counted within 1.32 times the cation's usual distance to its three nearest anions, and their means are over the cations. The mean bond length averages each kind of bond's median. The formation energy is from the elements' crystals and molecules, whose runs had their own cutoff and k-meshes, with no correction. The electrons' responses are plain r²SCAN's. The spectrum is of independent electrons on a finer mesh, with the empty bands raised by HSE06's shift. Tauc's line is fitted where α is 30,000 to 200,000 per cm, and no gap is given where it ends well below the cells' lowest transitions. The index is at 633 nm, from ε∞ in a finite field, with that spectrum's dispersion.", "check_against_measurements": {"summary": "Against measurements on dense films and bulk glasses of oxides and oxynitrides, this method's mean error, and its root-mean-square error in a change, were: density 1% low and 5% (45 cases); Young's modulus 18% low and 21% (29 cases); index 1% high and 3% (34 cases); dielectric constant κ 3% low and 37% (76 cases); Tauc gap 13% low and 23% (31 cases, and 1 with no value). Over amorphous materials of all sorts, they were 1% high and 2% for 50 bond lengths, and 1% high and 13% for 53 coordination numbers. No formation energy or thermal conductivity was compared.", "properties": {"density": {"bar": "met", "least_change_taken_as_resolved": "12%"}, "Young's modulus": {"bar": "missed, with an error in a change of 21% (23% among films), against a bar of 11% and 64% for predicting no change", "least_change_taken_as_resolved": "26%"}, "refractive index": {"bar": "missed, with an error in a change of 4.1% among films, against a bar of 3.5% and 19% for predicting no change", "least_change_taken_as_resolved": "7%"}, "dielectric constant κ": {"bar": "missed, with an error in a change of 37% (45% among films), against a bar of 15% and 90% for predicting no change", "least_change_taken_as_resolved": "57%"}, "Tauc gap": {"bar": "missed, with an error in a change of 23%, against a bar of 9% and 39% for predicting no change", "least_change_taken_as_resolved": "26%"}, "mean bond length": {"bar": "missed, with an error in a change of 2.7% among films, against a bar of 2% and 22% for predicting no change", "least_change_taken_as_resolved": "4%"}, "mean coordination number": {"bar": "missed, with an error in a change of 13% (15% among films), against a bar of 10% and 69% for predicting no change", "least_change_taken_as_resolved": "17%"}}}, "atoms_in_the_cell": {"Ba": 7, "O": 63, "Ti": 28}, "density_g_per_cm3": 4.293, "youngs_modulus_gpa": 99.667, "mean_coordination": 6.229, "mean_bond_length_angstrom": 2.192, "formation_energy_ev_per_atom": -3.364, "bulk_modulus_gpa": 85.477, "shear_modulus_gpa": 38.167, "failures": [], "structure_from_the_learned_potential": {"cubic_cell_side_angstrom": 10.859, "positions_angstrom": {"Ba": [[9.709, 2.319, 5.589], [3.928, 1.087, 9.406], [4.636, 4.934, 8.516], [8.826, 4.983, 8.946], [0.78, 7.997, 10.693], [1.047, 4.036, 2.741], [7.36, 2.546, 1.417]], "O": [[9.861, 1.376, 1.087], [6.951, 0.82, 5.409], [4.192, 3.816, 3.136], [2.93, 6.314, 3.077], [1.904, 1.193, 7.27], [6.912, 0.534, 10.565], [10.196, 5.49, 6.711], [5.472, 1.395, 2.959], [9.835, 9.153, 3.41], [8.153, 0.279, 2.905], [4.279, 9.968, 7.012], [5.293, 7.232, 1.994], [9.212, 7.94, 6.155], [2.349, 9.395, 8.842], [0.137, 3.297, 8.954], [2.208, 2.744, 4.665], [6.092, 0.784, 7.785], [5.298, 9.921, 4.718], [6.258, 3.574, 5.076], [3.483, 7.698, 0.293], [10.355, 10.486, 6.44], [7.918, 7.204, 1.971], [6.117, 2.875, 9.632], [6.63, 4.995, 2.796], [1.951, 10.295, 3.981], [4.945, 5.116, 0.668], [8.426, 5.974, 4.741], [0.496, 0.5, 9.422], [7.66, 2.822, 7.341], [6.641, 6.275, 9.983], [3.015, 3.45, 9.698], [2.321, 6.895, 7.002], [8.541, 10.699, 8.699], [2.065, 3.996, 7.171], [3.922, 5.295, 5.397], [1.122, 5.495, 5.107], [10.302, 6.125, 3.13], [3.726, 8.152, 5.057], [4.689, 7.653, 8.315], [8.921, 9.582, 0.892], [6.273, 9.513, 2.263], [0.879, 10.108, 1.501], [4.528, 2.782, 7.071], [10.749, 8.873, 8.377], [8.223, 4.988, 0.934], [5.873, 6.699, 4.652], [1.933, 9.606, 6.341], [3.663, 10.351, 0.51], [3.826, 9.211, 2.666], [2.737, 1.449, 2.244], [0.704, 7.962, 4.839], [9.178, 3.64, 3.283], [3.933, 1.08, 5.189], [6.127, 8.916, 10.342], [7.007, 6.406, 7.337], [0.866, 5.8, 9.094], [0.793, 3.004, 0.444], [8.772, 2.495, 9.891], [10.66, 0.64, 3.844], [7.284, 8.635, 4.304], [8.337, 8.224, 9.139], [6.998, 8.934, 7.07], [2.019, 5.433, 0.64]], "Ti": [[1.499, 4.179, 10.06], [3.342, 10.072, 5.169], [10.379, 6.556, 4.975], [8.655, 5.266, 2.889], [1.072, 5.491, 7.28], [2.782, 2.491, 6.373], [6.023, 10.311, 6.53], [7.83, 9.864, 10.277], [6.525, 7.606, 8.769], [9.179, 9.186, 7.649], [3.575, 6.145, 1.313], [2.703, 6.513, 4.892], [5.345, 8.211, 3.713], [6.211, 2.318, 6.412], [7.307, 1.739, 9.082], [3.214, 8.448, 7.566], [10.561, 1.999, 10.186], [2.542, 10.487, 2.054], [0.993, 10.46, 7.907], [0.259, 9.787, 4.789], [6.605, 5.956, 1.051], [5.349, 4.832, 4.203], [6.509, 0.127, 3.598], [7.503, 7.214, 5.717], [10.067, 0.056, 2.214], [4.754, 8.932, 0.892], [8.176, 8.833, 2.594], [3.74, 2.122, 3.576]]}}, "structure_relaxed_by_dft": {"cubic_cell_side_angstrom": 10.858, "positions_angstrom": {"Ba": [[9.779, 2.33, 5.632], [3.925, 1.105, 9.402], [4.639, 4.946, 8.467], [8.827, 4.983, 8.941], [0.785, 7.982, 10.68], [1.057, 4.034, 2.743], [7.388, 2.532, 1.424]], "O": [[9.874, 1.374, 1.106], [6.932, 0.825, 5.399], [4.179, 3.811, 3.142], [2.966, 6.301, 3.088], [1.915, 1.185, 7.277], [6.895, 0.543, 10.547], [10.189, 5.483, 6.698], [5.47, 1.39, 2.957], [9.835, 9.127, 3.422], [8.156, 0.277, 2.905], [4.266, 9.961, 7.012], [5.293, 7.226, 1.98], [9.218, 7.964, 6.134], [2.351, 9.39, 8.852], [0.148, 3.267, 8.927], [2.201, 2.738, 4.678], [6.095, 0.789, 7.783], [5.276, 9.925, 4.708], [6.234, 3.609, 5.095], [3.489, 7.69, 0.277], [10.343, 10.502, 6.46], [7.914, 7.203, 1.98], [6.125, 2.908, 9.606], [6.626, 4.996, 2.792], [1.957, 10.257, 3.981], [4.941, 5.107, 0.665], [8.423, 5.995, 4.732], [0.503, 0.503, 9.43], [7.684, 2.812, 7.327], [6.64, 6.267, 9.981], [3.038, 3.474, 9.724], [2.327, 6.896, 7.0], [8.55, 10.704, 8.7], [2.078, 4.006, 7.193], [3.916, 5.294, 5.406], [1.125, 5.48, 5.101], [10.308, 6.108, 3.129], [3.709, 8.162, 5.028], [4.693, 7.665, 8.318], [8.909, 9.599, 0.9], [6.253, 9.506, 2.264], [0.874, 10.089, 1.51], [4.526, 2.767, 7.066], [10.746, 8.874, 8.373], [8.24, 4.996, 0.941], [5.87, 6.715, 4.648], [1.903, 9.594, 6.344], [3.668, 10.364, 0.508], [3.807, 9.171, 2.637], [2.726, 1.431, 2.262], [0.735, 7.93, 4.827], [9.186, 3.634, 3.302], [3.927, 1.074, 5.196], [6.133, 8.92, 10.333], [7.015, 6.423, 7.328], [0.842, 5.799, 9.083], [0.782, 3.023, 0.434], [8.772, 2.503, 9.899], [10.66, 0.602, 3.877], [7.266, 8.66, 4.297], [8.341, 8.231, 9.139], [7.01, 8.958, 7.062], [2.011, 5.442, 0.638]], "Ti": [[1.499, 4.178, 10.043], [3.328, 10.076, 5.187], [10.374, 6.554, 4.974], [8.66, 5.259, 2.883], [1.072, 5.489, 7.272], [2.782, 2.489, 6.384], [6.007, 10.319, 6.524], [7.831, 9.873, 10.271], [6.534, 7.608, 8.79], [9.172, 9.202, 7.636], [3.578, 6.136, 1.302], [2.685, 6.517, 4.892], [5.32, 8.22, 3.698], [6.224, 2.323, 6.403], [7.306, 1.753, 9.08], [3.215, 8.442, 7.579], [10.559, 1.998, 10.184], [2.54, 10.471, 2.046], [0.984, 10.443, 7.921], [0.264, 9.77, 4.813], [6.598, 5.947, 1.069], [5.321, 4.85, 4.2], [6.509, 0.119, 3.594], [7.494, 7.227, 5.704], [10.067, 0.046, 2.222], [4.747, 8.932, 0.883], [8.181, 8.828, 2.601], [3.736, 2.117, 3.582]]}}, "run_times": ["melt and quench on the learned potential PET-MAD-S 1.6 (with VASP's single points, to correct its pressure), 6 runs (98 to 100 atoms): 4,464 to 10,446 s each on 4 vCPUs (AMD EPYC, Intel Xeon).", "r²SCAN+rVV10 relaxation in VASP, 6 runs (98 to 100 atoms): 518 to 1,530 s each on 16 vCPUs (AMD EPYC, Intel Xeon).", "r²SCAN response to a field in VASP, 4 runs (98 to 100 atoms): 1,367 to 1,887 s each on 16 vCPUs (AMD EPYC, Intel Xeon).", "r²SCAN+rVV10 force constants in VASP, 4 runs (98 to 100 atoms): 703 to 1,899 s each on 16 vCPUs (AMD EPYC, Intel Xeon).", "r²SCAN+rVV10 elastic constants in VASP, with no result: 1,756 s on 16 vCPUs (Intel Xeon).", "HSE06 levels in VASP, 4 runs (98 to 100 atoms): 202 to 591 s each on 16 vCPUs (AMD EPYC, Intel Xeon).", "r²SCAN optical spectrum in VASP, 4 runs (98 to 100 atoms): 821 to 1,195 s each on 16 vCPUs (AMD EPYC, Intel Xeon).", "r²SCAN+rVV10 elastic constants in VASP, 5 runs (98 to 100 atoms): 1,487 to 3,909 s each on 16 vCPUs (AMD EPYC, Intel Xeon)."]}